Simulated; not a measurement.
{"material": "amorphous Zn₆₄Si₂₈In₈ oxide", "family": "amorphous oxide semiconductors", "design": {"base": "Zn", "second": "Si", "second_percent": 28, "third": "In", "third_percent": 8, "fourth": null, "fourth_percent": 0}, "nominal_atomic_percent": {"In": 3.45, "O": 56.9, "Si": 12.07, "Zn": 27.59}, "method": "One cell of this glass, which learned potentials quenched from the melt and DFT then relaxed. One cell's values scatter about the glass's. Springs kept the hot anions from pairing. So fast a quench leaves more disorder than a real glass has, and the composition may really crystallise or unmix. VASP then calculated the cells in r²SCAN+rVV10 at one k-point, without spin. A cell counts as relaxed if no force is over 0.15 eV/Å. A learned potential proposes how the ions follow a strain or a field, and directions in which it slides are pinned. That can leave one cell's modulus a fifth too high. The moduli are Voigt's averages, an upper bound. Neighbours are counted within 1.32 times the cation's usual distance to its three nearest anions, and their means are over the cations. The mean bond length averages each kind of bond's median. The formation energy is from the elements' crystals and molecules, whose runs had their own cutoff and k-meshes, with no correction. The electrons' responses are plain r²SCAN's. ε∞ is from our DFT code, by perturbation theory on a 3×3×3 mesh, with the cells as VASP had relaxed them. The ions' part of κ is VASP's, with Born charges from a finite field at one k-point. The spectrum is VASP's, of independent electrons on a 3×3×3 mesh, with the empty bands raised by HSE06's shift. Tauc's line is fitted where α is 30,000 to 200,000 per cm, and no gap is given where it ends well below the cells' lowest transitions. The index is at 633 nm, from our DFT code's ε∞, with that spectrum's dispersion.", "check_against_measurements": {"summary": "Against measurements on dense films and bulk glasses of oxides and oxynitrides, this method's mean error, and its root-mean-square error in a change, were: density 1% low and 5% (45 cases); Young's modulus 18% low and 21% (29 cases); index 1% high and 3% (34 cases); dielectric constant κ 3% low and 37% (76 cases); Tauc gap 13% low and 23% (31 cases, and 1 with no value). Over amorphous materials of all sorts, they were 1% high and 2% for 50 bond lengths, and 1% high and 13% for 53 coordination numbers. No formation energy or thermal conductivity was compared. Those cases had ε∞ from VASP's finite field at one k-point, so the index and κ with our DFT code's ε∞ haven't been compared with measurements.", "properties": {"density": {"bar": "met", "least_change_taken_as_resolved": "12%"}, "Young's modulus": {"bar": "missed, with an error in a change of 21% (23% among films), against a bar of 11% and 64% for predicting no change", "least_change_taken_as_resolved": "26%"}, "refractive index": {"bar": "missed, with an error in a change of 4.1% among films, against a bar of 3.5% and 19% for predicting no change", "least_change_taken_as_resolved": "7%"}, "dielectric constant κ": {"bar": "missed, with an error in a change of 37% (45% among films), against a bar of 15% and 90% for predicting no change", "least_change_taken_as_resolved": "57%"}, "mean bond length": {"bar": "missed, with an error in a change of 2.7% among films, against a bar of 2% and 22% for predicting no change", "least_change_taken_as_resolved": "4%"}, "mean coordination number": {"bar": "missed, with an error in a change of 13% (15% among films), against a bar of 10% and 69% for predicting no change", "least_change_taken_as_resolved": "17%"}}}, "atoms_in_the_cell": {"In": 2, "O": 57, "Si": 13, "Zn": 28}, "density_g_per_cm3": 4.35, "youngs_modulus_gpa": 76.885, "mean_coordination": 4.279, "mean_bond_length_angstrom": 1.889, "formation_energy_ev_per_atom": -2.11, "static_dielectric_constant": 9.176, "refractive_index": 1.8, "bulk_modulus_gpa": 76.829, "shear_modulus_gpa": 28.834, "electronic_dielectric_constant": 3.154, "hse06_gap_between_levels_at_gamma_ev": 3.5, "failures": [], "structure_from_the_learned_potential": {"cubic_cell_side_angstrom": 10.908, "positions_angstrom": {"In": [[2.725, 6.392, 10.445], [0.154, 7.041, 8.465]], "O": [[2.423, 2.495, 4.105], [7.996, 4.955, 3.037], [5.385, 3.299, 5.048], [8.288, 1.877, 9.261], [4.835, 0.775, 5.818], [7.193, 7.56, 3.091], [9.53, 9.283, 0.935], [4.759, 7.536, 8.244], [3.018, 2.033, 8.477], [6.068, 9.253, 4.896], [10.744, 7.258, 2.222], [5.906, 5.83, 1.587], [6.197, 5.649, 9.637], [6.606, 10.039, 2.473], [0.43, 2.491, 8.944], [4.242, 0.283, 0.513], [0.305, 7.679, 10.544], [4.813, 5.265, 6.76], [5.691, 5.846, 4.225], [0.141, 1.151, 2.905], [2.666, 5.999, 1.603], [2.166, 8.132, 8.79], [3.594, 8.259, 0.07], [7.626, 0.92, 6.852], [9.879, 1.525, 0.304], [7.952, 3.505, 0.428], [9.606, 10.557, 5.15], [8.652, 7.802, 8.965], [5.766, 2.112, 8.304], [0.937, 10.84, 10.224], [4.647, 8.297, 2.812], [3.191, 10.679, 3.798], [4.843, 2.973, 0.049], [0.005, 4.196, 1.088], [1.558, 6.637, 6.727], [1.572, 9.726, 1.652], [3.901, 5.21, 8.951], [1.233, 5.384, 9.285], [6.919, 6.366, 7.387], [7.632, 1.387, 4.052], [2.123, 7.642, 4.294], [8.91, 6.58, 0.555], [10.089, 10.455, 7.838], [0.915, 0.703, 6.112], [2.488, 2.192, 0.97], [0.88, 4.421, 3.708], [0.596, 8.986, 6.064], [4.052, 10.054, 8.55], [3.384, 4.984, 4.55], [7.362, 0.908, 0.701], [3.209, 8.713, 6.431], [8.156, 8.622, 6.651], [4.863, 1.959, 2.444], [9.645, 6.365, 7.149], [1.823, 3.822, 6.297], [6.443, 8.597, 10.898], [6.847, 10.634, 9.027]], "Si": [[6.796, 5.97, 2.986], [1.822, 7.944, 5.855], [4.113, 1.869, 1.006], [2.053, 3.961, 4.696], [7.088, 1.198, 8.36], [8.296, 7.203, 7.418], [8.356, 1.987, 0.023], [10.043, 7.723, 0.807], [4.929, 4.805, 5.213], [10.712, 10.411, 6.328], [6.156, 8.784, 3.356], [5.45, 6.034, 8.166], [3.559, 8.595, 8.077]], "Zn": [[1.401, 2.21, 7.289], [6.612, 1.121, 2.488], [6.186, 4.373, 0.273], [4.272, 0.864, 7.611], [1.796, 9.169, 10.572], [7.441, 7.018, 10.265], [7.684, 9.827, 0.853], [0.875, 5.609, 2.193], [10.36, 0.858, 9.268], [7.696, 10.163, 5.576], [9.425, 1.107, 3.828], [3.55, 6.61, 3.221], [5.132, 7.522, 0.949], [2.026, 1.472, 10.046], [3.496, 10.005, 1.982], [1.554, 0.68, 4.196], [5.252, 9.974, 10.136], [4.187, 1.736, 4.243], [8.35, 9.636, 8.362], [4.388, 3.295, 9.096], [0.312, 3.901, 10.152], [0.971, 2.808, 2.19], [9.061, 4.773, 1.489], [0.003, 10.897, 1.146], [6.574, 1.919, 5.587], [1.164, 8.44, 2.891], [4.277, 9.929, 5.204], [2.438, 5.12, 7.598]]}}, "structure_relaxed_by_dft": {"cubic_cell_side_angstrom": 10.841, "positions_angstrom": {"In": [[2.65, 6.357, 10.405], [0.126, 6.969, 8.385]], "O": [[2.38, 2.513, 4.02], [7.977, 4.909, 3.086], [5.363, 3.289, 4.999], [8.268, 1.874, 9.211], [4.804, 0.783, 5.789], [7.184, 7.527, 3.073], [9.476, 9.253, 0.906], [4.769, 7.514, 8.202], [2.999, 2.061, 8.418], [6.021, 9.193, 4.87], [10.656, 7.255, 2.25], [5.866, 5.778, 1.633], [6.18, 5.601, 9.59], [6.501, 9.968, 2.413], [0.384, 2.486, 8.867], [4.219, 0.286, 0.505], [0.319, 7.615, 10.49], [4.756, 5.204, 6.753], [5.707, 5.85, 4.276], [0.131, 1.16, 2.889], [2.647, 5.891, 1.589], [2.152, 8.051, 8.734], [3.561, 8.218, 0.1], [7.633, 0.938, 6.802], [9.85, 1.564, 0.321], [7.919, 3.521, 0.43], [9.597, 10.45, 5.068], [8.663, 7.705, 8.838], [5.758, 2.14, 8.226], [0.937, 10.786, 10.129], [4.609, 8.21, 2.794], [3.175, 10.615, 3.765], [4.834, 2.95, 0.033], [0.011, 4.184, 1.113], [1.569, 6.539, 6.68], [1.549, 9.688, 1.652], [3.877, 5.216, 8.944], [1.195, 5.328, 9.231], [6.874, 6.28, 7.323], [7.554, 1.238, 4.071], [2.099, 7.592, 4.248], [8.856, 6.543, 0.563], [10.006, 10.361, 7.78], [0.948, 0.654, 6.09], [2.466, 2.203, 0.952], [0.818, 4.463, 3.752], [0.58, 8.871, 6.064], [4.001, 10.006, 8.501], [3.371, 4.97, 4.514], [7.326, 0.921, 0.703], [3.195, 8.633, 6.385], [8.084, 8.545, 6.545], [4.827, 1.985, 2.435], [9.602, 6.268, 7.005], [1.842, 3.769, 6.266], [6.423, 8.532, 10.786], [6.804, 10.577, 8.956]], "Si": [[6.783, 5.935, 3.016], [1.816, 7.85, 5.817], [4.085, 1.87, 0.996], [2.025, 3.966, 4.671], [7.071, 1.213, 8.301], [8.256, 7.111, 7.28], [8.323, 2.004, 0.037], [9.986, 7.691, 0.814], [4.902, 4.791, 5.197], [10.658, 10.311, 6.285], [6.107, 8.719, 3.334], [5.411, 5.99, 8.136], [3.539, 8.537, 8.028]], "Zn": [[1.365, 2.182, 7.237], [6.54, 1.104, 2.478], [6.144, 4.352, 0.306], [4.243, 0.874, 7.577], [1.777, 9.126, 10.498], [7.44, 6.961, 10.159], [7.636, 9.775, 0.827], [0.844, 5.615, 2.228], [10.274, 0.84, 9.189], [7.66, 10.14, 5.474], [9.357, 1.103, 3.793], [3.512, 6.57, 3.172], [5.13, 7.462, 0.919], [1.998, 1.502, 9.97], [3.483, 9.911, 1.952], [1.537, 0.669, 4.163], [5.214, 9.918, 10.076], [4.14, 1.731, 4.224], [8.262, 9.54, 8.271], [4.377, 3.306, 9.027], [0.26, 3.865, 10.11], [0.984, 2.812, 2.199], [9.025, 4.757, 1.528], [0.02, 0.026, 1.131], [6.539, 1.944, 5.585], [1.071, 8.489, 2.955], [4.24, 9.869, 5.184], [2.43, 5.048, 7.587]]}}, "run_times": ["r²SCAN response to a field in our DFT code, 4 runs (100 to 102 atoms): 25 to 28 s each on one H100."]}